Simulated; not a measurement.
{"property": "core-level binding energies and their shifts (XPS)", "surface": "bare Rh(111)", "species": "Pt(MeCp)Me3 (trimethyl(methylcyclopentadienyl)platinum), adsorbed whole. Its Pt is bonded to 3 Rh of the surface; 5 of its C are each bonded to 1 Rh of the surface; 1 of its H is bonded to 1 Rh of the surface. Within the adsorbate 4 Pt–C bonds opened.", "structure_from": "r²SCAN+rVV10 in our DFT code relaxed it, after a search with a learned potential. It's the lowest structure found in which the adsorbate stays whole, and its reactions, which may lead lower, weren't searched for. In that functional it lies at -2.95 eV from the clean slab and the free adsorbate.", "series": ["Core levels after adsorption of Pt(MeCp)Me3 on the close-packed faces of bare metals, changing the metal"], "slab": "The slab was cut from the bulk crystal, with 4 atomic layers. The lowest 2 are held at the bulk's places. Here its cell has 64 Rh, Pt, 9 C and 16 H in all, on 0.99 nm², which makes 1.01 of the added species per nm².", "definition": "A binding energy is the energy that takes one electron out of that atom's core shell, with the other electrons relaxed and the nuclei held, as in the main line of an X-ray photoelectron spectrum (XPS). It counts from the Fermi level. For a shift from a gas, the clean face's work function is added. A shift is this line less the other, so that a positive one is a higher binding energy. Its initial-state part is the change in the depth of the shell's Kohn–Sham level without a hole, and its final-state part is the rest, which is negative where the hole is better screened. Satellites, multiplets and vibrations are left out.", "method": "Plane-wave PAW DFT in VASP 6.6.1, in r²SCAN, RPBE and PBEsol, all on that one structure, with a cutoff of 450 eV, real-space projectors, Gaussian smearing of 0.15 eV, a Γ-centred 3×3 mesh, and the Coulomb kernel cut off across the vacuum. The PAW files are Rh, Pt, C and H. Each energy is the difference of two self-consistent total energies, with and without the hole (ΔSCF). The hole is spherical and has no spin, and the rest of the core is frozen. The runs have no spin. The electron goes to the Fermi level. Our own classical correction, for a charge and its mirror image with the calculated dipole, takes out the repulsion of the hole's periodic images. Charges are Bader's, from critic2, and count the hole's own. They're only a rough guide to a shift, since a hole makes its atom's basin swell, and the border between two atoms of one element moves easily. So a species' gain of Bader electrons overstates what the hole draws from the slab, most of all where its atom is bonded to the surface. A bond here is a distance within about 0.4 Å of the sum of two covalent radii.", "scale": "The calculation gives only differences, so each functional is made to match one measured line of each element, which no shift depends on: Pt 4f7/2 at 71.07 eV from the Fermi level in platinum (as given by NIST Technical Note 1289); C 1s at 290.84 eV in CH4 gas (as given by Wang and Chong, 2025); Rh 3d5/2 at 307.2 eV from the Fermi level in rhodium (as given by the X-Ray Data Booklet).", "known_errors": "Our lab check was on faces of metals, clean and with atoms or small molecules. r²SCAN missed 19 measured shifts of the substrate's own top atoms by 0.07 eV on average, or 20% of their mean size (RPBE by 0.06 eV and PBEsol by 0.06 eV), and by 0.1 at most, and had the right sign in 15 of the 15 of 0.2 eV or more. It missed 34 binding energies by 0.20 eV on average, or 0.05% (RPBE by 0.26 eV and PBEsol by 0.27 eV), and by 0.7 at most. In a change of those from one species or surface to another it missed by 0.29 eV, or 23% of the changes' mean size. That met our own marks. It had no case like this one, with such a species on this sort of substrate, so these values' errors may be larger. A transition metal's own line in a compound is less sure: r²SCAN missed 6 measured shifts of Ti, Cr, Fe and Co between gases by 0.45 eV on average, or 18% (HSE06 by 0.30 eV). The scale of Pt is set in a metallic crystal, and carries over to other materials less well. On such scales r²SCAN's binding energies of gases were off from measurements by -0.1 to +0.1 eV for Sn, -1.2 to -0.3 eV for Ti, -1.1 to -0.3 eV for Cr, +0.3 to +0.4 eV for Fe and +0.2 to +0.9 eV for Co (at most 0.3%), and no other element was tested. A distance between such a line and another element's has that error too, and shifts between like compounds should be surer. On the molecules by which we chose the PAW files, r²SCAN's shifts differed on average from those of all-electron PySCF, whose whole core relaxes, by 0.03 eV for Pt (2%; 3 molecules; 0.05 eV in the final-state part alone) and 0.05 eV for C (1%; 10 molecules; 0.03 eV in the final-state part alone). No all-electron calculation has tested the frozen core of Rh. In tests on Al, Cu or Ru, a line moved by 0.02 eV on average and 0.07 at most with the holes twice as far apart, at the same coverage (6 holes, in PBEsol); by 0.01 eV on average and 0.02 at most with a finer k-mesh (6 holes, in PBEsol); by 0.04 eV on average and 0.14 at most with a cutoff of 600 eV and exact projectors (6 holes, in r²SCAN). At the top of a tall species the holes' distance moved one by 0.11 eV. No thicker slab of a metal was tested. No shift of a surface species from a free molecule was checked against measurements, and such a one also has the error of the face's vacuum level. The lines are for this coverage, and include the field of the species in the other cells. In three PBEsol tests outside metals, a quarter of the coverage moved a line by 0.14 to 0.37 eV, or 14 to 27% of the species' change to the vacuum level. A line also depends on its structure: bonds 0.02 Å shorter moved one molecule's Hf 4f by 0.22 eV.", "doubts_on_the_structure": ["It counts as whole, but has 4 Pt–C bonds stretched by over 18%, and so has gone part of the way to a reaction."], "substrate": {"about": "Its own lines are of a hole in a supercell of 64 atoms of the bulk crystal, at the slab's calculated lattice. The scales' crystals have lattices of their own, so even a pure metal's line can differ a little from the one that sets its scale.", "binding_energy_eV": {"Rh 3d5/2": {"r²SCAN": 307.22, "RPBE": 307.22, "PBEsol": 307.22}}, "clean_face's_work_function_eV": {"r²SCAN": 5.14, "RPBE": 4.97, "PBEsol": 5.29}, "work_function_with_the_species_in_r²SCAN_eV": 4.22}, "lines": [{"line": "Pt 4f7/2", "atom": "Pt1", "which_is": "Pt in Pt(MeCp)Me3, bonded to 4 C, and to 3 Rh of the surface", "atoms_like_it_with_itself": 1, "bond_lengths_ang": {"C": [2.07, 2.09, 2.14, 2.2], "surface Rh": [2.57, 2.74, 2.86]}, "height_over_the_clean_face's_outermost_heavy_atom_ang": 2.3, "binding_energy_eV": {"r²SCAN": 72.54, "RPBE": 72.36, "PBEsol": 72.25}, "shifts": [{"from": "free Pt(MeCp)Me3's Pt bonded to 8 C", "eV": {"r²SCAN": -1.32, "RPBE": -1.4, "PBEsol": -1.17}, "initial-state_part_in_r²SCAN_eV": 1.25, "final-state_part_in_r²SCAN_eV": -2.57}], "in_r²SCAN": {"bader_charge_without_and_with_the_hole_e": [0.3, 0.24], "species'_gain_of_bader_electrons_with_the_hole": 0.94, "correction_for_the_hole's_images_already_included_eV": 0.0}}, {"line": "C 1s", "atom": "C2", "which_is": "C in Pt(MeCp)Me3, bonded to H and 2 C, and to Rh of the surface", "atoms_like_it_with_itself": 3, "bond_lengths_ang": {"H": [1.08], "C": [1.43, 1.5], "surface Rh": [2.16]}, "height_over_the_clean_face's_outermost_heavy_atom_ang": 2.3, "binding_energy_eV": {"r²SCAN": 283.74, "RPBE": 283.77, "PBEsol": 283.88}, "shifts": [{"from": "free Pt(MeCp)Me3's C bonded to H, 2 C and Pt (the one at 290.27 eV in r²SCAN, 1.41, 1.43 and 2.33 Å from its heavy neighbours)", "eV": {"RPBE": -1.45, "PBEsol": -1.21}, "initial-state_part_in_r²SCAN_eV": 1.07, "final-state_part_in_r²SCAN_eV": -2.46}], "in_r²SCAN": {"bader_charge_without_and_with_the_hole_e": [-0.07, -1.14], "species'_gain_of_bader_electrons_with_the_hole": 0.92, "range_of_the_like_atoms'_initial-state_shifts_from_this_one_eV": [-0.08, 0.18], "correction_for_the_hole's_images_already_included_eV": 0.0}}, {"line": "C 1s", "atom": "C3", "which_is": "C in Pt(MeCp)Me3, bonded to 3 C, and to Rh of the surface", "atoms_like_it_with_itself": 1, "bond_lengths_ang": {"C": [1.5, 1.51, 1.52], "surface Rh": [2.12]}, "height_over_the_clean_face's_outermost_heavy_atom_ang": 2.2, "binding_energy_eV": {"r²SCAN": 283.58, "RPBE": 283.66, "PBEsol": 283.81}, "shifts": [{"from": "free Pt(MeCp)Me3's C bonded to 3 C and Pt", "eV": {"r²SCAN": -1.82, "RPBE": -1.82, "PBEsol": -1.58}, "initial-state_part_in_r²SCAN_eV": 0.77, "final-state_part_in_r²SCAN_eV": -2.59}], "in_r²SCAN": {"bader_charge_without_and_with_the_hole_e": [-0.07, -1.01], "species'_gain_of_bader_electrons_with_the_hole": 0.96, "correction_for_the_hole's_images_already_included_eV": 0.0}}, {"line": "C 1s", "atom": "C4", "which_is": "C in Pt(MeCp)Me3, bonded to 3 H and Pt, and to Rh of the surface", "atoms_like_it_with_itself": 1, "bond_lengths_ang": {"H": [1.09, 1.09, 1.18], "Pt": [2.14], "surface Rh": [2.29]}, "height_over_the_clean_face's_outermost_heavy_atom_ang": 2.4, "binding_energy_eV": {"r²SCAN": 283.33, "RPBE": 283.4, "PBEsol": 283.46}, "shifts": [{"from": "free Pt(MeCp)Me3's C bonded to 3 H and Pt", "eV": {"r²SCAN": -0.78, "RPBE": -0.86, "PBEsol": -0.61}, "initial-state_part_in_r²SCAN_eV": 1.93, "final-state_part_in_r²SCAN_eV": -2.71}], "in_r²SCAN": {"bader_charge_without_and_with_the_hole_e": [-0.29, -1.09], "species'_gain_of_bader_electrons_with_the_hole": 0.74, "correction_for_the_hole's_images_already_included_eV": -0.01}}, {"line": "C 1s", "atom": "C5", "which_is": "C in Pt(MeCp)Me3, bonded to H, 2 C and Pt", "atoms_like_it_with_itself": 1, "bond_lengths_ang": {"H": [1.1], "C": [1.5, 1.52], "Pt": [2.2]}, "height_over_the_clean_face's_outermost_heavy_atom_ang": 2.6, "binding_energy_eV": {"r²SCAN": 283.4, "RPBE": 283.48, "PBEsol": 283.6}, "shifts": [{"from": "free Pt(MeCp)Me3's C bonded to H, 2 C and Pt (the one at 289.97 eV in r²SCAN, 1.43, 1.43 and 2.33 Å from its heavy neighbours)", "eV": {"r²SCAN": -1.43, "RPBE": -1.46, "PBEsol": -1.21}, "initial-state_part_in_r²SCAN_eV": 0.98, "final-state_part_in_r²SCAN_eV": -2.41}], "in_r²SCAN": {"bader_charge_without_and_with_the_hole_e": [-0.09, -0.99], "species'_gain_of_bader_electrons_with_the_hole": 0.85, "correction_for_the_hole's_images_already_included_eV": -0.01}}, {"line": "C 1s", "atom": "C6", "which_is": "C in Pt(MeCp)Me3, bonded to 3 H and Pt", "atoms_like_it_with_itself": 2, "bond_lengths_ang": {"H": [1.09, 1.09, 1.09], "Pt": [2.09]}, "height_over_the_clean_face's_outermost_heavy_atom_ang": 3.9, "binding_energy_eV": {"r²SCAN": 283.17, "RPBE": 283.23, "PBEsol": 283.26}, "shifts": [{"from": "free Pt(MeCp)Me3's C bonded to 3 H and Pt", "eV": {"r²SCAN": -0.99, "RPBE": -1.07, "PBEsol": -0.85}, "initial-state_part_in_r²SCAN_eV": 1.32, "final-state_part_in_r²SCAN_eV": -2.31}], "in_r²SCAN": {"bader_charge_without_and_with_the_hole_e": [-0.09, -1.05], "species'_gain_of_bader_electrons_with_the_hole": 0.89, "range_of_the_like_atoms'_initial-state_shifts_from_this_one_eV": [0.0, 0.1], "correction_for_the_hole's_images_already_included_eV": -0.04}}, {"line": "C 1s", "atom": "C7", "which_is": "C in Pt(MeCp)Me3, bonded to 3 H and C", "atoms_like_it_with_itself": 1, "bond_lengths_ang": {"H": [1.09, 1.1, 1.1], "C": [1.51]}, "height_over_the_clean_face's_outermost_heavy_atom_ang": 2.9, "binding_energy_eV": {"r²SCAN": 284.02, "RPBE": 284.03, "PBEsol": 283.97}, "shifts": [{"from": "free Pt(MeCp)Me3's C bonded to 3 H and C", "eV": {"r²SCAN": -1.65, "RPBE": -1.74, "PBEsol": -1.55}, "initial-state_part_in_r²SCAN_eV": 0.63, "final-state_part_in_r²SCAN_eV": -2.28}], "in_r²SCAN": {"bader_charge_without_and_with_the_hole_e": [-0.01, -1.14], "species'_gain_of_bader_electrons_with_the_hole": 0.67, "correction_for_the_hole's_images_already_included_eV": -0.02}}, {"line": "Rh 3d5/2", "atom": "Rh8", "which_is": "surface Rh bonded to H and 9 Rh, and to C and Pt of the species", "atoms_like_it_with_itself": 1, "bond_lengths_ang": {"H": [1.88], "Rh": "2.68 to 2.76", "species C": [2.29], "species Pt": [2.74]}, "height_over_the_clean_face's_outermost_heavy_atom_ang": 0.1, "binding_energy_eV": {"r²SCAN": 307.13, "RPBE": 307.12, "PBEsol": 307.12}, "shifts": [{"from": "the substrate's own line", "eV": {"r²SCAN": -0.09, "RPBE": -0.1, "PBEsol": -0.09}, "initial-state_part_in_r²SCAN_eV": -0.17, "final-state_part_in_r²SCAN_eV": 0.08}], "in_r²SCAN": {"bader_charge_without_and_with_the_hole_e": [0.07, -0.05], "correction_for_the_hole's_images_already_included_eV": 0.0}}, {"line": "Rh 3d5/2", "atom": "Rh9", "which_is": "surface Rh bonded to 9 Rh, and to 2 C of the species", "atoms_like_it_with_itself": 1, "bond_lengths_ang": {"Rh": "2.63 to 2.79", "species C": [2.16, 2.18]}, "height_over_the_clean_face's_outermost_heavy_atom_ang": 0.2, "binding_energy_eV": {"r²SCAN": 307.25, "RPBE": 307.23, "PBEsol": 307.2}, "shifts": [{"from": "the substrate's own line", "eV": {"r²SCAN": 0.03, "RPBE": 0.01, "PBEsol": -0.02}, "initial-state_part_in_r²SCAN_eV": -0.24, "final-state_part_in_r²SCAN_eV": 0.27}], "in_r²SCAN": {"bader_charge_without_and_with_the_hole_e": [0.07, -0.06], "correction_for_the_hole's_images_already_included_eV": 0.0}}, {"line": "Rh 3d5/2", "atom": "Rh10", "which_is": "surface Rh bonded to 9 Rh, and to C of the species", "atoms_like_it_with_itself": 2, "bond_lengths_ang": {"Rh": "2.66 to 2.75", "species C": [2.13]}, "height_over_the_clean_face's_outermost_heavy_atom_ang": 0.1, "binding_energy_eV": {"r²SCAN": 306.91, "RPBE": 306.9, "PBEsol": 306.89}, "shifts": [{"from": "the substrate's own line", "eV": {"r²SCAN": -0.31, "RPBE": -0.32, "PBEsol": -0.32}, "initial-state_part_in_r²SCAN_eV": -0.49, "final-state_part_in_r²SCAN_eV": 0.18}], "in_r²SCAN": {"bader_charge_without_and_with_the_hole_e": [0.04, -0.09], "correction_for_the_hole's_images_already_included_eV": 0.0}}, {"line": "Rh 3d5/2", "atom": "Rh11", "which_is": "surface Rh bonded to 9 Rh, and to Pt of the species", "atoms_like_it_with_itself": 2, "bond_lengths_ang": {"Rh": "2.65 to 2.72", "species Pt": [2.86]}, "height_over_the_clean_face's_outermost_heavy_atom_ang": 0.0, "binding_energy_eV": {"r²SCAN": 306.73, "RPBE": 306.73, "PBEsol": 306.74}, "shifts": [{"from": "the substrate's own line", "eV": {"r²SCAN": -0.49, "RPBE": -0.49, "PBEsol": -0.48}, "initial-state_part_in_r²SCAN_eV": -0.56, "final-state_part_in_r²SCAN_eV": 0.07}], "in_r²SCAN": {"bader_charge_without_and_with_the_hole_e": [-0.07, -0.18], "range_of_the_like_atoms'_initial-state_shifts_from_this_one_eV": [0.0, 0.23], "correction_for_the_hole's_images_already_included_eV": 0.0}}], "agreement_of_the_functionals": {"shifts_whose_sign_they_agree_on": 9, "shifts_whose_sign_they_disagree_on": 0, "other_shifts_within_0.1_eV_of_zero_in_one_or_more": 2, "their_mean_span": "0.16 eV, or 17% of the shifts' mean size"}, "clean_face's_top_atoms'_binding_energies_in_r²SCAN_eV": ["Rh bonded to 9 Rh, 0.0 Å deep: 306.79", "Rh bonded to 12 Rh, 2.2 Å deep: 307.41"], "structure": {"about": "In Å, with z along the outward normal. The atoms with lines are numbered, and the rest of the species and the slab's nearest atoms follow.", "cell_ang": [[10.714, 0.0, 0.0], [-5.357, 9.279, 0.0], [0.0, 0.0, 22.0]], "atoms": ["Pt1 0.00 0.00 0.00", "C2 3.15 0.66 -0.01", "C3 2.79 -1.69 -0.09", "C4 -2.12 0.28 0.10", "C5 2.14 -0.39 0.35", "C6 -0.35 -1.20 1.67", "C7 2.40 -2.96 0.63", "Rh8 -1.64 0.58 -2.12", "Rh9 3.68 0.62 -2.10", "Rh10 5.01 -1.78 -2.16", "Rh11 -0.32 -1.78 -2.22", "C 4.26 -1.42 -0.20", "C 4.43 0.04 -0.15", "H 2.08 -0.41 1.45", "H 1.35 -3.20 0.48", "H 2.57 -2.85 1.71", "H 3.00 -3.81 0.28", "H 4.95 -2.07 0.34", "H 5.37 0.51 0.13", "H 3.04 1.68 0.35", "H -0.73 -2.15 1.28", "H -1.10 -0.73 2.31", "H 0.56 -1.36 2.24", "H -2.58 -0.66 0.40", "H -2.88 0.69 -0.71", "H -2.29 1.05 0.86", "C 0.27 1.52 1.38", "H 0.68 2.36 0.80", "H -0.68 1.81 1.82", "H 0.97 1.22 2.16", "Rh 2.35 -1.79 -2.15", "Rh -4.35 0.59 -2.27", "Rh 1.05 0.57 -2.28", "Rh -1.66 -4.06 -2.27", "Rh 1.00 -4.07 -2.27", "Rh 2.36 2.93 -2.27", "Rh -1.65 -0.98 -4.39", "Rh 3.70 -4.10 -2.28", "Rh 6.38 -4.07 -2.26", "Rh 5.03 2.92 -2.27", "Rh -0.31 2.91 -2.26", "Rh 1.04 -0.99 -4.40", "Rh -0.31 -3.30 -4.43", "Rh 7.70 -1.78 -2.27", "Rh -0.31 1.31 -4.37", "Rh 3.70 -0.97 -4.39", "Rh 5.04 -3.28 -4.41", "Rh -3.01 2.92 -2.27", "Rh 2.38 1.34 -4.41", "Rh 6.37 -0.98 -4.41", "Rh -2.99 1.32 -4.39", "Rh 5.04 1.33 -4.41"]}, "run_times": ["the ground state of a slab in VASP, in PBEsol and then RPBE and then r²SCAN (90 atoms): 2,214 s on 16 vCPUs (Intel Xeon).", "a core hole of a slab in VASP, in PBEsol and then RPBE and then r²SCAN, 11 runs (90 atoms): 1,618 to 2,740 s each on 16 vCPUs (AMD EPYC, Intel Xeon)."]}